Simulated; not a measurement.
{"formula": "Cr2Am(P2O7)2", "space_group": "P-1", "property": "altermagnetism and spin splitting", "method": {"name": "r²SCAN+U (U = 1 eV on Cr)", "program": "dft", "known_error": "Its classing of a given order agreed with a second analysis for all 137 antiferromagnets in our tests, so it is as sure as the calculated order and structure."}, "notes": ["In the calculated order, spins are opposed in all of the Am–Cr pairs at 3.60 Å and in none at 4.22 Å. The real crystal's pattern can be another.", "The values leave out spin–orbit coupling.", "The remaining notes are on the crystal's structure and ground state.", "Nearly all the compounds of Am from which the hull is built are copies of like elements' compounds, so a missing competing phase is likelier than usual.", "A partly filled 5f shell has several states in r²SCAN, and a calculation can end in one that is up to 0.1 eV per atom above the lowest, with another gap and another ranking of the magnetic orders. In our tests against measurement, r²SCAN bound trivalent americium too weakly, by about 0.8 eV for each Am atom, and tetravalent by 0.4. So it can make americium divalent where it really isn't.", "The moments on americium are the spins alone, without the orbital moment. In trivalent americium, the usual kind, the orbital moment cancels the spin, so americium may really have no moment.", "r²SCAN puts the filled 5f levels of americium too high and the empty ones too low, so the real gap may be much wider than r²SCAN's, as it was by 1.5 to 2 eV in our tests of three dioxides.", "The ground state's band edges weren't searched for again with spin–orbit coupling, so its gap with that may be too wide. The ground state's two gaps alone don't show whether spin–orbit coupling has inverted the bands.", "With spin–orbit coupling a gap in r²SCAN+U is usually too narrow, unless the bands are inverted, so it needn't be nearer the real one than the gap without.", "r²SCAN+U can choose the wrong magnetic order, or give one to a crystal that really has none."], "structure": {"cell": {"a": 6.102, "b": 6.136, "c": 7.694, "alpha": 95.84, "beta": 102.16, "gamma": 106.31}, "sites": [["Cr", "2i", 0.3747, 0.6974, 0.2223], ["Am", "1a", 0, 0, 0], ["P", "2i", 0.179, 0.4565, 0.8045], ["P", "2i", 0.4739, 0.2493, 0.3346], ["O", "2i", 0.0724, 0.6979, 0.2735], ["O", "2i", 0.2059, 0.6446, 0.9607], ["O", "2i", 0.2627, 0.5891, 0.6499], ["O", "2i", 0.3012, 0.3643, 0.236], ["O", "2i", 0.3295, 0.2991, 0.8519], ["O", "2i", 0.4278, 0.0258, 0.2069], ["O", "2i", 0.4557, 0.2249, 0.5228]], "relaxed_in": "r²SCAN+U (U = 1 eV on Cr)", "starting_structure": "a guess, made by putting other elements into another crystal's structure, with its cell estimated from like compounds, by learned potentials and a fit to DFT's volumes"}, "values": {"is_altermagnet": false, "largest_spin_moment_within_a_sphere_μB": 6.44}, "ground_state": {"method": "r²SCAN+U", "program": "dft", "energy_above_hull_meV_per_atom": 25, "magnetic_order": "antiferromagnetic"}, "notes_on_the_results": {"notes": ["It isn't an altermagnet, since a translation takes one spin's atoms to the other's, which makes the two spins' bands the same at every k-point. None of the orders that were searched is one."]}}